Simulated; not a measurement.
{"formula": "MnTi(PO4)2", "space_group": "P2_1/m", "property": "lattice thermal conductivity", "of": {"temperature_K": 300}, "method": {"name": "the phonons' Boltzmann equation with three-phonon, four-phonon and isotope scattering but none by spins, and wave-like tunnelling between branches, on forces from r²SCAN+U", "program": "The DFT code, phono3py 4.13 and FourPhonon 1.3, with our own scripts for the force constants", "known_error": "In our test of r²SCAN near 300 K on 44 crystals that are bonded in three dimensions, it lay typically 13% above single crystals' measured values and 50% above polycrystals', and one in ten was off by a factor of 2. None of those was a metal or a magnet, or held hydrogen."}, "notes": ["The crystal is taken as perfectly ordered, and any mixing of its elements on one kind of site, as in a solid solution, would usually lower the conductivity, and greatly if their masses differ widely.", "The conductivity is a mean over directions, for the perfect lattice as it is at 0 K, whether or not that survives to this temperature.", "The force constants were fitted to the forces in 36 randomly displaced supercells, with Born charges found by perturbation theory with PBEsol+U, on the crystal as relaxed in that, with a U of 3.9 eV on Mn.", "The strongest bonds set the cubic forces' share, which says little of a loosely held atom.", "The carriers' medians are weighted by the heat that each mode carries, and that of the free path needn't be the product of the other two. These medians follow whichever modes still carry the heat, so more scattering can raise them.", "Branches are counted from the lowest at each wavevector.", "The phonons' mesh has 315 wavevectors, and a listed mode's share of the heat is that of all its equivalent wavevectors together. The modes nearest Γ also stand for the longer waves that the mesh misses, so their shares, and those of the lowest frequencies, depend on the mesh.", "Tunnelling between branches is in the conductivity, and is left out of the shares of the heat and of the medians.", "An element's sites are numbered in the order in which the structure lists them.", "The heat capacity and the diffusivity too are the vibrations' alone.", "Wavevectors q are in the reciprocal axes of the conventional cell.", "The remaining notes are on the crystal's structure and ground state.", "In our tests on oxides of divalent Mn or Ni, the gap in r²SCAN with a U was mostly too narrow, by up to 1.8 eV.", "r²SCAN+U can choose the wrong magnetic order, or give one to a crystal that really has none."], "values": {"conductivity_W_per_m_K": 5.6, "conductivity_by_axis_W_per_m_K": {"a": 6.0, "b": 5.5, "c": 5.3}, "principal_conductivities_W_per_m_K": [4.2, 5.5, 7.0], "isotopically_pure_conductivity_W_per_m_K": 5.6, "conductivity_in_100_nm_grains_W_per_m_K": 3.8, "conductivity_by_axis_within_one_100_nm_grain_W_per_m_K": {"a": 3.9, "b": 4.1, "c": 3.5}, "frequency_below_which_heat_is_carried_in_100_nm_grains_cm-1": {"50%": 80, "90%": 257}, "percent_of_heat_by_the_lowest_three_branches_in_100_nm_grains": 63, "lattice_thermal_diffusivity_mm2_per_s": 2.5, "isochoric_heat_capacity_MJ_per_m3_K": 2.23, "heat_carriers": {"median_free_path_nm": 36, "median_speed_km_per_s": 3.2, "median_lifetime_ps": 9.7, "percent_of_heat_capacity_that_carries_half_the_heat": 0.9}, "frequency_below_which_heat_is_carried_cm-1": {"50%": 62, "90%": 187}, "percent_of_heat_by_frequency_cm-1": {"0 to 50": 38, "50 to 100": 39, "100 to 150": 11, "150 to 200": 3, "200 to 250": 2, "250 to 300": 2, "300 to 350": 1, "over 350": 4}, "percent_of_heat_by_branch": {"1": 22, "2": 31, "3": 20, "4": 6, "5": 5, "6": 1, "7 to 72": 15}, "modes_that_carry_the_most_heat": [{"branch": 3, "at": "q = (1/9, 0, 0)", "equivalent_wavevectors": 2, "frequency_cm-1": 43, "speed_km_per_s": 5.4, "lifetime_ps": 38, "percent_of_heat": 3.6}, {"branch": 2, "at": "q = (1/9, 0, 0)", "equivalent_wavevectors": 2, "frequency_cm-1": 24, "speed_km_per_s": 3.5, "lifetime_ps": 91, "percent_of_heat": 3.5}, {"branch": 2, "at": "q = (1/9, 1/7, 0)", "equivalent_wavevectors": 4, "frequency_cm-1": 44, "speed_km_per_s": 3.8, "lifetime_ps": 35, "percent_of_heat": 2.8}, {"branch": 2, "at": "q = (0, 1/7, 0)", "equivalent_wavevectors": 2, "frequency_cm-1": 28, "speed_km_per_s": 3.4, "lifetime_ps": 65, "percent_of_heat": 2.7}, {"branch": 1, "at": "q = (0, 0, 1/5)", "equivalent_wavevectors": 2, "frequency_cm-1": 20, "speed_km_per_s": 3.1, "lifetime_ps": 100, "percent_of_heat": 2.6}, {"branch": 2, "at": "q = (0, 1/7, 1/5)", "equivalent_wavevectors": 4, "frequency_cm-1": 45, "speed_km_per_s": 4.4, "lifetime_ps": 19, "percent_of_heat": 2.0}, {"branch": 2, "at": "q = (1/9, 0, 1/5)", "equivalent_wavevectors": 2, "frequency_cm-1": 32, "speed_km_per_s": 3.8, "lifetime_ps": 49, "percent_of_heat": 1.9}, {"branch": 2, "at": "q = (0, 0, 1/5)", "equivalent_wavevectors": 2, "frequency_cm-1": 24, "speed_km_per_s": 3.5, "lifetime_ps": 58, "percent_of_heat": 1.9}], "heat_capacity_weighted_anharmonic_linewidth_percent_of_frequency": 1.8, "cubic_forces_at_classical_thermal_displacements_percent_of_harmonic": 13, "four_phonon_percent_of_heat_carrying_phonons_scattering": 8, "tunnelling_percent_of_conductivity": 7}, "structure": {"cell": {"a": 4.931, "b": 5.931, "c": 9.993, "beta": 90.42}, "sites": [["Mn", "2e", 0.0437, 0.25, 0.2731], ["Ti", "2e", 0.4571, 0.25, 0.7786], ["P", "2e", 0.5683, 0.25, 0.0918], ["P", "2e", 0.8761, 0.25, 0.6027], ["O", "2e", 0.1739, 0.25, 0.6489], ["O", "2e", 0.2664, 0.25, 0.1024], ["O", "2e", 0.6524, 0.25, 0.9428], ["O", "2e", 0.8527, 0.25, 0.4542], ["O", "4f", 0.2797, 0.5537, 0.3266], ["O", "4f", 0.2952, 0.5441, 0.8364]], "relaxed_in": "r²SCAN+U (U = 1.7 eV on Mn and 1.4 eV on Ti)", "starting_structure": "a calculated one from the Materials Project"}, "ground_state": {"method": "r²SCAN+U", "program": "dft", "energy_above_hull_meV_per_atom": 29, "magnetic_order": "antiferromagnetic"}, "notes_on_the_results": {"notes": ["The direction of the lowest principal value lies 38° from c.", "The forces are those of the antiferromagnetic state that was calculated, at 0 K. Its spins then have less symmetry than the crystal, so the fit averages the force constants over their domains, and misses the harmonic forces by 0.4%. Heat that the spins carry is left out, and so is their scattering of phonons. That scattering would lower the lattice's part, above all where the spins are disordered. In our test at 300 K, MnF₂, MnO and MnTe, and NiO and Fe₂O₃ with a U, came out at 0.7 to 1.4 times their measured conductivities, but Cr₂O₃ at 3.4 times.", "The conductivity would be 9% higher without four-phonon scattering, and unchanged in the relaxation-time approximation.", "Our own correction for the longest sound waves, which phono3py's mesh samples poorly, gives 14% of the conductivity.", "The grains' walls are taken to scatter every phonon. The conductivity in grains includes 0.37 W/(m K) of tunnelling, which was calculated again with the walls' scattering added to the modes' widths. The values by axis within one grain include tunnelling.", "Tunnelling isn't calculated again for the mean values without four-phonon scattering and with one isotope of each element, but is held at 0.37 W/(m K).", "By the fitted force constants, the lowest optical mode at Γ is 63 cm⁻¹, moving the atoms mostly along a, with 45% of its kinetic energy on O (19% on O5 and 10% on O6), 19% on P (13% on P2), 19% on Mn and 17% on Ti; and the lowest mode of the waves that double the cell, at q = (0, 0, 1/2), is 40 cm⁻¹, moving the atoms mostly along a, with 42% of its kinetic energy on O (12% on O5 and 11% on O6), 21% on P (11% on P1), 21% on Mn and 16% on Ti. A mode can be low because its atoms are heavy, so these shares needn't show which atom is held most loosely.", "A separate calculation of its harmonic spectrum, by frozen waves, found no imaginary mode at its own wavevectors.", "The remaining notes are on the crystal's structure and ground state.", "Another structure of this formula, one from the Materials Project in space group R3, lies 15 meV per atom below the crystal."]}, "run_times": {"this_property": ["Drawing of randomly displaced supercells: 5 s on 4 vCPUs (AMD EPYC).", "r²SCAN+U single point, 40 runs (spin-polarised): from 72 s (144 atoms, 4 k-points) to 7.2 min (240 atoms, 2×2×2 k-mesh) on 16 vCPUs (Intel Xeon), summing to 2.0 h.", "PBEsol+U single point, 2 runs (48 atoms, spin-polarised): 45 s (18 k-points) and 45 s (75 k-points) on 16 vCPUs (Intel Xeon).", "PBEsol+U relaxation (48 atoms, 18 k-points, spin-polarised, 7 steps): 33 s on 16 vCPUs (Intel Xeon).", "PBEsol+U single point with band energies, 3 runs (48 atoms, 75 k-points, spin-polarised): from 48 s (bands at 15 k-points) to 2.0 min (bands at 88 k-points) on 16 vCPUs (Intel Xeon), summing to 3.8 min.", "PBEsol+U DFPT permittivity and Born charges with their ground state (48 atoms, 30 k-points, further k-points of its own for the field's response, spin-polarised): 3.6 min on 16 vCPUs (Intel Xeon).", "phono3py and FourPhonon, phonon Boltzmann transport with three-phonon scattering and randomly sampled four-phonon processes, after a fit of force constants to given forces (24 atoms, 315 three-phonon q-points): 11 min on 16 vCPUs (AMD EPYC).", "Together these used 37 vCPU-hours."]}}